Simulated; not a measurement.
{"material": "amorphous SiO₂/largely crystalline HfO₂ with an oxide layer of 50% Ac and 50% Zr", "family": "dipole layers between amorphous silica and largely crystalline hafnia", "design": {"dopant": "Zr", "codopant": "Ac", "share": 50}, "added_cations_1e14_per_cm2": {"Ac": 3.63, "Zr": 3.63}, "method": "Learned potentials made this structure. NEP89 quenched the two films, and PET-MAD relaxed them, and then, with every mass set to 25 u, melted the middle of the stack at 5000 K, held it at 3200 K for 4.5 ps, cooled it to 1400 K in 9 ps and then to 100 K, and relaxed it. r²SCAN at 500 eV (PAW, Γ point, dipole correction) then relaxed it for up to 12 steps, towards 0.12 eV/Å. Atoms tagged 0 stayed where the potentials put them, and those tagged 2 moved as one body. The undoped stacks' and crystalline oxides' values were calculated beforehand in the DFT code, with the same PAW files. A threshold shift is the vacuum step of a blank, which is the same stack with a layer of HfO₂, less this stack's.", "check_against_measurements": "This method missed its check: for six elements, differences between mean shifts were 0.32 V off, where 0.25 was allowed and predicting no change gives 0.44. That supports a large change's direction, and not its size. The other quantities are unchecked. No measured shift was compared for Ac. No measured shift was compared for Zr.", "limits": "There is no silicon channel, gate metal or fixed charge, and the layer was put at the interface by hand. The potentials have no explicit long-range electrostatics. PET-MAD's energies favour large dipoles more than r²SCAN's do, so it probably exaggerates differences between layers. The slab's free faces can set its gap. The melt's height is fixed by an assumed volume for each oxide, which the added thickness mostly repeats.", "note": "This is one small glass. Its step scatters from glass to glass by 0.6 to 1.2 V, depending on the layer, so only the mean of many is a prediction. A state's shares are as the DFT code divides it among the atoms, and another division would give other shares.", "zero_of_the_shifts": "The blank only adds HfO₂ to HfO₂, which should shift nothing, yet its vacuum step lies 0.26 ± 0.05 V from that of the stack with no layer, for an unknown cause. So the zero of these shifts is unsure by about that much, and those from the blank were mostly more negative than the measured ones.", "threshold_shift_of_all_cells_V": {"mean": -0.488, "standard_error": 0.071, "cells": 126, "mean_from_the_stack_with_no_layer": -0.225}, "r2SCAN": {"vacuum_step_hafnia_less_silica_eV": -0.103, "slab_gap_eV": 3.787, "highest_filled_state_shares": {"Si": 0.0, "O": 0.96, "Hf": 0.04, "Zr": 0.0, "Ac": 0.0}, "lowest_empty_state_shares": {"Si": 0.02, "O": 0.47, "Hf": 0.06, "Zr": 0.35, "Ac": 0.1}, "threshold_shift_V": -1.423, "largest_force_left_eV_per_angstrom": 0.09, "dopants": {"Ac": {"effective_coordination_number": 5.75, "oxygen_bond_angstrom": 2.551, "share_of_its_oxygens_on_Si": 0.33, "share_of_its_oxygens_on_Hf": 0.5}, "Zr": {"effective_coordination_number": 5.03, "oxygen_bond_angstrom": 2.08, "share_of_its_oxygens_on_Si": 0.37, "share_of_its_oxygens_on_Hf": 0.42}}, "Si_O_Si_bridges": 44, "oxygens_on_one_Si": 8, "O_O_bonds": 0}, "structure_from_the_learned_potentials": {"cell_angstrom": [10.5, 10.5, 30.0], "elements": "Si Si O O Si O Si O Si Si O O O O O O Si O O Si O O Si O O O O O Si O O O O Si O O Si Si O O Si O Si Si O O Si Si O O O O O O Si O O O O O O O Si O O Si O Si Si O O Si O O O Hf Hf O Hf Hf O Hf Hf O O O O O O Hf O O O O O O O O O Hf Hf O O O Hf Hf O O O Hf O O O O Hf O Hf O O Hf Hf O Hf Hf Hf Hf O O O O O Hf O Hf O O O O O Hf O O O Hf O O O O O O O O Zr Ac Ac Ac O Zr O O Ac O O Zr Zr O", "tags": "1010111100011110001000011011000000011001111000111010100111000110000100011122122211121221221112212221211211121222212111221211212111222211212111221111111111111111111111", "positions_angstrom": [[9.977, 4.952, 10.981], [3.743, 7.962, 6.406], [8.636, 9.204, 13.497], [6.683, 7.696, 8.301], [8.342, 7.647, 13.999], [1.189, 7.734, 9.82], [4.887, 9.216, 12.011], [2.744, 5.665, 9.526], [7.82, 4.75, 7.459], [2.595, 2.684, 7.736], [5.491, 1.182, 6.573], [2.7, 1.331, 13.212], [8.008, 9.416, 17.395], [4.947, 0.034, 13.036], [5.752, 9.743, 10.699], [7.615, 5.301, 8.978], [2.109, 6.927, 8.716], [10.08, 1.79, 8.572], [6.21, 6.79, 10.694], [6.416, 6.373, 9.186], [4.412, 10.348, 8.535], [3.906, 3.559, 8.055], [4.159, 0.345, 6.998], [7.862, 6.716, 12.777], [5.608, 7.986, 12.857], [9.396, 4.462, 7.296], [4.793, 2.806, 12.927], [4.263, 1.305, 10.848], [6.806, 7.455, 6.69], [1.114, 6.364, 7.584], [6.284, 1.548, 9.069], [2.072, 2.208, 9.172], [2.573, 7.153, 5.554], [4.028, 4.717, 9.176], [5.128, 5.672, 8.523], [0.246, 4.148, 9.763], [10.021, 7.864, 9.832], [6.64, 1.864, 7.504], [7.368, 5.939, 6.434], [3.204, 4.871, 12.88], [9.856, 2.422, 12.28], [9.647, 6.909, 14.552], [9.682, 9.874, 12.367], [9.496, 8.738, 6.762], [3.752, 9.564, 6.106], [1.523, 3.654, 7.062], [4.135, 1.36, 12.475], [0.556, 2.544, 9.649], [4.528, 4.171, 10.622], [0.493, 5.216, 5.366], [5.752, 5.245, 12.739], [6.892, 3.44, 7.226], [0.322, 5.411, 12.259], [9.544, 8.254, 8.323], [1.056, 6.641, 5.992], [9.488, 6.404, 10.324], [9.62, 9.011, 10.955], [0.484, 2.006, 11.168], [3.296, 7.754, 7.971], [2.926, 1.389, 6.845], [8.011, 1.134, 7.106], [9.139, 0.923, 12.4], [4.549, 4.282, 12.236], [10.473, 7.84, 5.809], [5.292, 7.533, 6.074], [9.605, 1.288, 7.078], [10.063, 10.273, 6.696], [5.218, 0.5, 9.782], [0.107, 3.94, 6.358], [7.954, 8.522, 6.219], [10.096, 2.412, 5.97], [6.344, 6.657, 12.27], [5.846, 1.934, 20.96], [9.184, 5.549, 19.538], [1.996, 4.03, 22.817], [8.715, 0.529, 24.199], [7.237, 9.504, 19.285], [4.714, 7.534, 22.623], [3.468, 0.531, 24.208], [6.129, 2.28, 23.098], [1.457, 4.368, 18.671], [1.974, 9.376, 19.157], [4.119, 0.539, 17.274], [9.966, 4.033, 22.612], [0.977, 2.37, 20.933], [9.965, 0.532, 22.616], [4.764, 2.284, 24.575], [5.928, 9.318, 20.95], [4.714, 0.534, 22.62], [0.882, 5.781, 23.098], [3.934, 3.381, 19.653], [5.474, 10.01, 16.123], [5.205, 2.464, 17.115], [9.963, 7.532, 22.613], [1.995, 7.533, 22.818], [3.375, 9.044, 20.574], [10.013, 2.283, 24.572], [7.573, 9.282, 24.622], [7.572, 5.777, 24.627], [6.368, 4.247, 16.445], [6.129, 9.281, 23.1], [6.158, 5.974, 20.81], [9.619, 2.262, 18.685], [2.322, 2.281, 24.634], [10.198, 7.27, 20.435], [10.231, 0.871, 20.336], [5.732, 7.77, 18.817], [2.323, 9.282, 24.633], [0.553, 9.358, 20.843], [3.467, 7.531, 24.21], [7.244, 0.531, 22.807], [4.714, 4.038, 22.623], [1.994, 0.531, 22.82], [8.407, 1.203, 15.951], [0.882, 2.28, 23.102], [0.505, 0.15, 18.541], [7.245, 6.132, 19.15], [6.986, 4.057, 18.535], [10.014, 9.277, 24.573], [8.718, 7.527, 24.199], [10.096, 4.195, 18.303], [7.571, 2.278, 24.621], [4.551, 0.291, 20.611], [4.629, 7.368, 20.54], [0.881, 9.28, 23.101], [2.338, 4.294, 20.424], [7.245, 4.031, 22.808], [1.35, 5.524, 15.06], [0.88, 5.781, 21.028], [2.787, 1.125, 15.926], [7.241, 7.529, 22.815], [3.467, 4.031, 24.209], [10.013, 5.778, 24.57], [8.717, 4.028, 24.197], [3.354, 6.015, 20.14], [3.168, 0.674, 19.112], [4.764, 5.782, 24.584], [8.375, 0.293, 20.116], [2.321, 5.782, 24.629], [5.659, 2.72, 19.167], [3.163, 9.069, 17.497], [7.886, 4.206, 15.198], [4.766, 9.283, 24.579], [6.127, 5.778, 23.106], [0.217, 3.114, 16.36], [5.698, 0.492, 18.832], [3.408, 8.72, 11.747], [0.401, 10.173, 15.739], [8.307, 7.852, 19.795], [9.776, 5.491, 16.819], [2.529, 8.41, 14.765], [4.674, 5.013, 15.741], [10.141, 1.261, 16.902], [2.734, 3.614, 15.012], [0.634, 7.521, 16.385], [4.949, 7.501, 16.331], [6.697, 6.085, 17.157], [9.847, 4.616, 14.924], [7.209, 7.99, 15.105], [10.396, 2.935, 13.72], [1.974, 7.024, 12.67], [0.83, 7.696, 18.803], [9.018, 3.7, 11.598], [1.944, 10.285, 14.462], [7.409, 10.028, 15.681], [0.669, 9.641, 12.954]]}, "structure_after_r2SCAN": {"cell_angstrom": [10.5, 10.5, 30.0], "elements": "Si Si O O Si O Si O Si Si O O O O O O Si O O Si O O Si O O O O O Si O O O O Si O O Si Si O O Si O Si Si O O Si Si O O O O O O Si O O O O O O O Si O O Si O Si Si O O Si O O O Hf Hf O Hf Hf O Hf Hf O O O O O O Hf O O O O O O O O O Hf Hf O O O Hf Hf O O O Hf O O O O Hf O Hf O O Hf Hf O Hf Hf Hf Hf O O O O O Hf O Hf O O O O O Hf O O O Hf O O O O O O O O Zr Ac Ac Ac O Zr O O Ac O O Zr Zr O", "tags": "1010111100011110001000011011000000011001111000111010100111000110000100011122122211121221221112212221211211121222212111221211212111222211212111221111111111111111111111", "positions_angstrom": [[9.944, 4.883, 10.976], [3.743, 7.962, 6.406], [8.83, 9.243, 13.389], [6.683, 7.696, 8.301], [8.614, 7.651, 13.867], [1.193, 7.738, 9.795], [4.848, 9.134, 11.937], [2.738, 5.652, 9.511], [7.82, 4.75, 7.459], [2.595, 2.684, 7.736], [5.491, 1.182, 6.573], [2.66, 1.631, 13.066], [8.843, 9.775, 17.015], [4.545, -0.06, 12.943], [5.782, 9.808, 10.743], [7.615, 5.301, 8.978], [2.109, 6.927, 8.716], [10.08, 1.79, 8.572], [6.243, 6.861, 10.674], [6.416, 6.373, 9.186], [4.412, 10.348, 8.535], [3.906, 3.559, 8.055], [4.159, 0.345, 6.998], [7.953, 6.788, 12.686], [5.692, 8.032, 12.884], [9.396, 4.462, 7.296], [4.996, 2.74, 12.805], [4.219, 1.332, 10.752], [6.806, 7.455, 6.69], [1.114, 6.364, 7.584], [6.284, 1.548, 9.069], [2.072, 2.208, 9.172], [2.573, 7.153, 5.554], [4.028, 4.717, 9.176], [5.128, 5.672, 8.523], [0.291, 4.144, 9.768], [10.037, 7.837, 9.813], [6.64, 1.864, 7.504], [7.368, 5.939, 6.434], [3.336, 4.782, 12.872], [9.757, 2.371, 12.169], [10.031, 7.001, 14.183], [9.785, 9.94, 12.202], [9.496, 8.738, 6.762], [3.752, 9.564, 6.106], [1.523, 3.654, 7.062], [4.079, 1.433, 12.364], [0.562, 2.536, 9.643], [4.586, 4.163, 10.584], [0.493, 5.216, 5.366], [5.876, 5.252, 12.649], [6.892, 3.44, 7.226], [0.213, 5.214, 12.351], [9.544, 8.254, 8.323], [1.056, 6.641, 5.992], [9.552, 6.374, 10.342], [9.603, 9.007, 10.863], [0.437, 1.944, 11.118], [3.296, 7.754, 7.971], [2.926, 1.389, 6.845], [8.011, 1.134, 7.106], [9.018, 0.892, 12.224], [4.678, 4.248, 12.203], [10.473, 7.84, 5.809], [5.292, 7.533, 6.074], [9.605, 1.288, 7.078], [10.063, 10.273, 6.696], [5.222, 0.507, 9.776], [0.107, 3.94, 6.358], [7.954, 8.522, 6.219], [10.096, 2.412, 5.97], [6.42, 6.701, 12.247], [6.557, 2.014, 20.558], [9.833, 5.544, 19.313], [2.761, 4.102, 22.421], [9.481, 0.6, 23.803], [7.923, 9.539, 18.858], [5.479, 7.606, 22.227], [4.234, 0.603, 23.812], [6.895, 2.352, 22.702], [2.036, 4.379, 18.209], [2.631, 9.478, 18.83], [4.686, 0.593, 16.903], [10.732, 4.105, 22.217], [1.707, 2.45, 20.535], [10.73, 0.604, 22.22], [5.53, 2.356, 24.179], [6.671, 9.375, 20.574], [5.48, 0.606, 22.225], [1.648, 5.853, 22.702], [4.62, 3.503, 19.244], [6.039, 10.103, 15.742], [5.651, 2.523, 16.745], [10.729, 7.604, 22.218], [2.76, 7.605, 22.422], [4.093, 9.103, 20.195], [10.778, 2.355, 24.177], [8.338, 9.354, 24.226], [8.338, 5.848, 24.232], [6.81, 4.3, 16.074], [6.895, 9.353, 22.704], [6.889, 6.057, 20.416], [10.101, 2.298, 18.517], [3.087, 2.353, 24.238], [10.871, 7.303, 20.067], [10.894, 0.927, 20.015], [6.434, 7.891, 18.459], [3.088, 9.353, 24.237], [1.279, 9.427, 20.506], [4.232, 7.603, 23.814], [8.01, 0.602, 22.411], [5.48, 4.11, 22.227], [2.76, 0.603, 22.424], [8.62, 1.494, 15.688], [1.647, 2.352, 22.706], [1.132, 0.236, 18.212], [7.922, 6.149, 18.734], [7.669, 4.042, 18.118], [10.779, 9.349, 24.177], [9.484, 7.599, 23.804], [10.614, 4.195, 17.991], [8.337, 2.35, 24.226], [5.285, 0.33, 20.231], [5.324, 7.424, 20.149], [1.646, 9.352, 22.706], [2.977, 4.349, 19.957], [8.01, 4.103, 22.412], [1.605, 5.538, 14.879], [1.612, 5.855, 20.624], [3.245, 1.075, 15.643], [8.007, 7.601, 22.419], [4.232, 4.102, 23.813], [10.779, 5.85, 24.174], [9.483, 4.1, 23.802], [4.055, 6.08, 19.702], [3.847, 0.766, 18.796], [5.53, 5.854, 24.189], [9.085, 0.193, 19.831], [3.087, 5.853, 24.233], [6.315, 2.753, 18.762], [3.802, 9.161, 17.186], [8.192, 4.468, 14.727], [5.532, 9.355, 24.183], [6.893, 5.85, 22.71], [0.537, 3.084, 16.124], [6.388, 0.535, 18.433], [3.544, 8.39, 11.476], [0.625, 10.318, 15.453], [9.069, 7.873, 19.152], [10.027, 5.497, 16.585], [2.598, 8.463, 14.518], [5.076, 5.066, 15.49], [10.349, 1.253, 16.716], [3.093, 3.643, 15.199], [0.804, 7.644, 16.192], [5.376, 7.556, 16.046], [7.08, 6.072, 16.879], [10.183, 4.64, 14.572], [7.676, 8.004, 15.113], [10.313, 2.821, 13.591], [2.027, 6.88, 12.643], [1.532, 7.755, 18.49], [8.932, 3.625, 11.429], [2.163, 10.391, 14.203], [7.943, 10.203, 15.305], [0.804, 9.843, 12.685]]}, "run_times": ["melt and quench of 2 cells with the learned potential PET-MAD, 64 runs (166 atoms): 3,029 to 5,940 s each on 4 vCPUs (AMD EPYC, Intel Xeon).", "r²SCAN relaxation, 128 runs (166 atoms): 300 to 3,095 s each on 16 vCPUs (AMD EPYC, Intel Xeon).", "HSE06 single point, 4 runs (166 atoms): 790 to 1,558 s each on 16 vCPUs (AMD EPYC, Intel Xeon)."]}